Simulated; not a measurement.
{"formula": "GaAl4P5", "space_group": "Imm2", "property": "spin–orbit splittings at the band edges", "method": {"name": "r²SCAN with spin–orbit coupling", "program": "dft", "known_error": "In our tests on 11 semiconductors with no atom heavier than tellurium, r²SCAN's split-off energies were typically 5% under the measured ones (in Carrier and Wei, arXiv:cond-mat/0403409), while its gaps are usually too narrow, and its spin splittings have had only one test against measurement (Sakano et al., arXiv:1205.3005)."}, "notes": ["The bands, and so the gap, were made self-consistent with spin–orbit coupling, with no atom moved.", "Coordinates of k are in the reciprocal axes of the conventional cell.", "The remaining notes are on the crystal's structure and ground state.", "The gap in r²SCAN is typically 20 to 30% too narrow, by our tests."], "values": {"r²SCAN_gap_without_the_coupling_eV": 1.91, "r²SCAN_gap_with_the_coupling_eV": 1.89, "valence_top_at": "Γ", "conduction_bottom_at": "zone-boundary point k = (0, 1, 0)", "valence_split_off_energy_eV": 0.063, "valence_spin_splitting_meV": 0, "valence_spin_splitting_coefficient_α_eV_Å": "under 0.05", "conduction_spin_splitting_meV": 0, "conduction_spin_splitting_coefficient_α_eV_Å": "under 0.05"}, "structure": {"cell": {"a": 3.872, "b": 19.351, "c": 5.47}, "sites": [["Ga", "2a", 0, 0, 0], ["Al", "4d", 0, 0.1998, 0.0001], ["Al", "4d", 0, 0.4002, 0], ["P", "2b", 0, 0.5, 0.7496], ["P", "4d", 0, 0.0998, 0.7497], ["P", "4d", 0, 0.3, 0.7501]], "relaxed_in": "r²SCAN", "starting_structure": "a guess, made by putting other elements into another crystal's structure, and relaxing or resizing it with learned potentials"}, "ground_state": {"method": "r²SCAN", "program": "dft", "energy_above_hull_meV_per_atom": 2, "magnetic_order": "none"}, "notes_on_the_results": {"notes": ["Without the coupling, the valence edge at Γ has three levels within 14 meV. With it, the second pair of levels there lies 8.3 meV lower than the first, and the third 68 meV lower. That fits one threefold level which the crystal field has split, with a split-off energy of 63 meV, though the levels' orbitals weren't examined.", "Without the coupling, the conduction edge isn't a threefold level that lies clear of the other bands, so it gets no split-off energy.", "Spins at the valence edge: the band's two branches lie within 1 meV of each other. Near Γ they have no splitting that is linear in k, or one with a coefficient under 0.05 eV Å.", "Spins at the conduction edge: the band's two branches lie within 1 meV of each other. Near the zone-boundary point k = (0, 1, 0) they have no splitting that is linear in k, or one with a coefficient under 0.05 eV Å."]}, "run_times": {"this_property": ["r²SCAN+SOC single point with band energies (10 atoms, 48 k-points, with a search for the band edges): 77 s on 16 vCPUs (Intel Xeon)."]}}